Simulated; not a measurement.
{"material": "amorphous In₃₈Al₂₅Zn₁₉Sn₁₈ oxide", "family": "amorphous oxide semiconductors", "design": {"base": "In", "second": "Sn", "second_percent": 18, "third": "Zn", "third_percent": 19, "fourth": "Al", "fourth_percent": 25}, "nominal_atomic_percent": {"Al": 10.02, "In": 15.23, "O": 59.92, "Sn": 7.21, "Zn": 7.62}, "method": "One cell of this glass, which learned potentials quenched from the melt and DFT then relaxed. One cell's values scatter about the glass's. Springs kept the hot anions from pairing. So fast a quench leaves more disorder than a real glass has, and the composition may really crystallise or unmix. VASP then calculated the cells in r²SCAN+rVV10 at one k-point, without spin. A cell counts as relaxed if no force is over 0.15 eV/Å. A learned potential proposes how the ions follow a strain or a field, and directions in which it slides are pinned. That can leave one cell's modulus a fifth too high. The moduli are Voigt's averages, an upper bound. Neighbours are counted within 1.32 times the cation's usual distance to its three nearest anions, and their means are over the cations. The mean bond length averages each kind of bond's median. The formation energy is from the elements' crystals and molecules, whose runs had their own cutoff and k-meshes, with no correction. The electrons' responses are plain r²SCAN's. The spectrum is of independent electrons on a finer mesh, with the empty bands raised by HSE06's shift. Tauc's line is fitted where α is 30,000 to 200,000 per cm, and no gap is given where it ends well below the cells' lowest transitions. The index is at 633 nm, from ε∞ in a finite field, with that spectrum's dispersion.", "check_against_measurements": {"summary": "Against measurements on dense films and bulk glasses of oxides and oxynitrides, this method's mean error, and its root-mean-square error in a change, were: density 1% low and 5% (45 cases); Young's modulus 18% low and 21% (29 cases); index 1% high and 3% (34 cases); dielectric constant κ 3% low and 37% (76 cases); Tauc gap 13% low and 23% (31 cases, and 1 with no value). Over amorphous materials of all sorts, they were 1% high and 2% for 50 bond lengths, and 1% high and 13% for 53 coordination numbers. No formation energy or thermal conductivity was compared.", "properties": {"density": {"bar": "met", "least_change_taken_as_resolved": "12%"}, "Young's modulus": {"bar": "missed, with an error in a change of 21% (23% among films), against a bar of 11% and 64% for predicting no change", "least_change_taken_as_resolved": "26%"}, "refractive index": {"bar": "missed, with an error in a change of 4.1% among films, against a bar of 3.5% and 19% for predicting no change", "least_change_taken_as_resolved": "7%"}, "dielectric constant κ": {"bar": "missed, with an error in a change of 37% (45% among films), against a bar of 15% and 90% for predicting no change", "least_change_taken_as_resolved": "57%"}, "mean bond length": {"bar": "missed, with an error in a change of 2.7% among films, against a bar of 2% and 22% for predicting no change", "least_change_taken_as_resolved": "4%"}, "mean coordination number": {"bar": "missed, with an error in a change of 13% (15% among films), against a bar of 10% and 69% for predicting no change", "least_change_taken_as_resolved": "17%"}}}, "atoms_in_the_cell": {"Al": 10, "In": 16, "O": 61, "Sn": 7, "Zn": 8}, "density_g_per_cm3": 5.77, "youngs_modulus_gpa": 121.843, "mean_coordination": 5.22, "mean_bond_length_angstrom": 2.042, "formation_energy_ev_per_atom": -2.091, "bulk_modulus_gpa": 120.259, "shear_modulus_gpa": 45.766, "failures": [], "structure_from_the_learned_potential": {"cubic_cell_side_angstrom": 10.863, "positions_angstrom": {"Al": [[5.834, 1.465, 5.959], [9.727, 5.733, 9.164], [6.814, 3.807, 3.824], [8.838, 9.548, 5.219], [8.216, 8.151, 8.314], [7.101, 10.204, 2.668], [2.157, 5.428, 5.778], [4.337, 6.896, 4.129], [3.05, 2.539, 7.269], [3.07, 9.979, 10.445]], "In": [[7.632, 6.92, 3.927], [0.85, 0.797, 9.325], [8.725, 0.175, 0.432], [10.217, 6.912, 6.521], [0.854, 0.456, 1.837], [2.676, 5.019, 9.168], [0.928, 7.747, 9.85], [6.103, 2.683, 9.47], [5.097, 4.603, 6.664], [8.221, 4.226, 6.539], [8.146, 0.504, 8.083], [0.02, 3.552, 0.044], [3.516, 9.887, 2.886], [1.993, 2.615, 3.983], [8.028, 5.06, 1.239], [10.228, 4.919, 3.658]], "O": [[6.781, 4.199, 8.042], [1.489, 9.957, 6.18], [2.917, 3.993, 2.646], [2.731, 1.025, 8.198], [10.28, 8.439, 4.514], [4.551, 9.802, 9.474], [7.385, 10.425, 6.049], [1.58, 9.657, 9.506], [8.513, 3.677, 3.035], [7.241, 9.654, 1.037], [6.433, 1.537, 7.62], [7.857, 9.05, 3.784], [2.28, 4.322, 7.18], [7.71, 1.469, 10.005], [3.782, 5.655, 5.221], [3.955, 8.64, 6.871], [5.447, 10.667, 2.949], [10.517, 1.401, 0.223], [4.62, 5.872, 8.211], [6.423, 8.249, 7.743], [0.62, 5.538, 9.735], [9.141, 4.572, 10.464], [1.397, 6.952, 6.239], [6.246, 4.548, 0.134], [3.505, 9.057, 1.012], [1.033, 7.304, 1.022], [8.084, 6.51, 8.996], [10.198, 0.967, 7.9], [3.255, 5.189, 0.358], [10.17, 7.517, 8.608], [9.188, 6.636, 2.38], [1.058, 4.427, 4.828], [9.707, 0.204, 5.036], [7.071, 2.221, 4.834], [5.488, 3.134, 2.928], [0.331, 4.537, 1.839], [1.497, 2.955, 9.639], [5.83, 7.625, 4.748], [6.639, 4.83, 5.278], [0.113, 1.912, 3.19], [8.796, 8.4, 6.615], [4.041, 6.394, 2.428], [4.755, 0.042, 5.755], [8.149, 9.638, 9.298], [9.057, 5.876, 5.118], [4.721, 2.41, 0.502], [1.064, 6.741, 3.506], [3.378, 8.362, 4.277], [6.633, 5.455, 2.75], [5.652, 7.416, 10.307], [1.331, 9.553, 3.057], [9.609, 3.059, 5.514], [2.372, 0.608, 0.245], [10.276, 9.743, 1.246], [8.191, 0.747, 2.529], [2.916, 7.228, 9.589], [1.663, 2.071, 6.04], [2.879, 1.042, 2.913], [9.974, 4.91, 7.546], [4.082, 3.243, 8.737], [4.437, 2.68, 6.093]], "Sn": [[10.656, 8.149, 2.407], [1.463, 8.512, 4.874], [4.703, 4.29, 1.516], [5.774, 9.192, 6.06], [9.047, 1.793, 4.006], [1.984, 5.704, 1.973], [4.548, 7.875, 8.595]], "Zn": [[0.329, 3.503, 6.61], [0.312, 0.597, 6.22], [3.174, 10.441, 7.017], [6.386, 5.732, 9.376], [6.303, 9.351, 10.327], [3.207, 2.152, 10.214], [4.778, 1.471, 2.249], [4.117, 7.281, 0.605]]}}, "structure_relaxed_by_dft": {"cubic_cell_side_angstrom": 10.849, "positions_angstrom": {"Al": [[5.809, 1.473, 5.933], [9.711, 5.726, 9.162], [6.8, 3.81, 3.824], [8.827, 9.53, 5.213], [8.211, 8.142, 8.307], [7.102, 10.189, 2.659], [2.152, 5.414, 5.773], [4.343, 6.877, 4.122], [3.041, 2.537, 7.259], [3.064, 9.974, 10.44]], "In": [[7.637, 6.909, 3.941], [0.842, 0.8, 9.305], [8.719, 0.172, 0.408], [10.207, 6.897, 6.52], [0.858, 0.465, 1.838], [2.673, 5.028, 9.154], [0.921, 7.748, 9.847], [6.091, 2.677, 9.452], [5.085, 4.588, 6.668], [8.209, 4.211, 6.545], [8.131, 0.511, 8.041], [0.025, 3.546, 0.045], [3.509, 9.878, 2.898], [2.002, 2.615, 3.99], [8.01, 5.068, 1.244], [10.229, 4.914, 3.65]], "O": [[6.773, 4.187, 8.042], [1.487, 9.936, 6.171], [2.915, 3.987, 2.648], [2.733, 1.028, 8.198], [10.268, 8.423, 4.52], [4.543, 9.799, 9.465], [7.376, 10.41, 6.036], [1.571, 9.657, 9.497], [8.504, 3.677, 3.041], [7.241, 9.64, 1.028], [6.404, 1.537, 7.597], [7.857, 9.035, 3.773], [2.276, 4.316, 7.174], [7.707, 1.472, 9.971], [3.775, 5.638, 5.209], [3.945, 8.629, 6.862], [5.446, 10.639, 2.947], [10.505, 1.403, 0.222], [4.606, 5.873, 8.197], [6.415, 8.244, 7.733], [0.617, 5.54, 9.729], [9.132, 4.572, 10.467], [1.4, 6.938, 6.24], [6.235, 4.546, 0.14], [3.489, 9.052, 1.02], [1.032, 7.297, 1.03], [8.07, 6.503, 8.992], [10.184, 0.967, 7.879], [3.244, 5.171, 0.349], [10.15, 7.517, 8.599], [9.177, 6.636, 2.372], [1.05, 4.411, 4.837], [9.691, 0.2, 5.021], [7.048, 2.216, 4.815], [5.491, 3.128, 2.906], [0.345, 4.525, 1.834], [1.488, 2.952, 9.605], [5.829, 7.61, 4.749], [6.629, 4.825, 5.284], [0.117, 1.916, 3.193], [8.775, 8.379, 6.602], [4.034, 6.39, 2.422], [4.74, 0.042, 5.728], [8.144, 9.639, 9.278], [9.054, 5.854, 5.118], [4.727, 2.389, 0.477], [1.064, 6.72, 3.512], [3.379, 8.34, 4.274], [6.627, 5.458, 2.764], [5.646, 7.414, 10.292], [1.324, 9.541, 3.059], [9.583, 3.027, 5.536], [2.367, 0.616, 0.258], [10.262, 9.729, 1.234], [8.184, 0.751, 2.509], [2.907, 7.23, 9.581], [1.661, 2.063, 6.038], [2.885, 1.044, 2.923], [9.963, 4.892, 7.551], [4.083, 3.252, 8.709], [4.412, 2.679, 6.063]], "Sn": [[10.639, 8.146, 2.408], [1.469, 8.49, 4.87], [4.687, 4.268, 1.5], [5.762, 9.182, 6.048], [9.034, 1.794, 3.994], [1.988, 5.703, 1.969], [4.54, 7.869, 8.586]], "Zn": [[0.318, 3.482, 6.627], [0.313, 0.594, 6.194], [3.171, 10.434, 7.007], [6.368, 5.722, 9.367], [6.302, 9.346, 10.302], [3.201, 2.142, 10.178], [4.792, 1.456, 2.236], [4.132, 7.286, 0.619]]}}, "run_times": ["melt and quench on the learned potential PET-MAD-S 1.6 (with VASP's single points, to correct its pressure), 6 runs (95 to 102 atoms): 4,005 to 5,735 s each on 16 vCPUs (AMD EPYC, Intel Xeon).", "r²SCAN+rVV10 relaxation in VASP, 6 runs (95 to 102 atoms): 937 to 3,283 s each on 16 vCPUs (AMD EPYC, Intel Xeon).", "r²SCAN response to a field in VASP, 4 runs (95 to 102 atoms): 994 to 4,246 s each on 16 vCPUs (AMD EPYC, Intel Xeon).", "r²SCAN+rVV10 force constants in VASP, 4 runs (95 to 102 atoms): 1,515 to 2,749 s each on 16 vCPUs (AMD EPYC, Intel Xeon).", "r²SCAN+rVV10 elastic constants in VASP, 6 runs (95 to 102 atoms): 2,145 to 6,140 s each on 16 vCPUs (AMD EPYC, Intel Xeon).", "HSE06 levels in VASP, 4 runs (95 to 102 atoms): 298 to 392 s each on 16 vCPUs (AMD EPYC).", "r²SCAN optical spectrum in VASP, 4 runs (95 to 102 atoms): 1,213 to 2,418 s each on 16 vCPUs (AMD EPYC)."]}